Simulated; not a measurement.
{"formula": "Ni3B7O13I", "space_group": "F-43c", "property": "piezoelectric response", "method": {"name": "r²SCAN+U (U = 2.4 eV on Ni), from the Berry phases and stresses of strained cells, the Born charges and the vibrations at Γ, at 0 K, with those charges from Berry phases, and with the electronic permittivity in HSE06, in its magnetic order and averaged over that order's domains", "program": "dft", "known_error": "In our tests of r²SCAN on three crystals like wurtzite, d₃₃ was 2 to 20% from the measured one, and a soft crystal's coefficients, or those whose electrons' and atoms' parts largely cancel, can be much further off; none of those tests was on a magnet."}, "notes": ["Perturbation theory here doesn't take r²SCAN with spin, so the electronic permittivity, on which k² and g rest in part, is HSE06's. In our tests HSE06's electronic permittivity was 5% below the measured one in MnO, and 7 to 25% below PBEsol+U's in four oxides.", "The coefficients are the independent ones of one structural domain, in Voigt's notation, with x along a and y in the plane of a and b. e is for a held strain, and d for a free crystal. Both change sign in the inverted crystal.", "The values leave out spin–orbit coupling.", "The remaining notes are on the crystal's structure and ground state.", "In our tests on oxides of divalent Mn or Ni, the gap in r²SCAN with a U was mostly too narrow, by up to 1.8 eV.", "With spin–orbit coupling a gap in r²SCAN+U is usually too narrow, so it needn't be nearer the real one than the gap without.", "r²SCAN+U can choose the wrong magnetic order, or give one to a crystal that really has none."], "caution": "Some of these results are doubtful; see the notes after them.", "structure": {"cell": {"a": 12.051}, "sites": [["Ni", "24c", 0, 0.25, 0.25], ["B", "24d", 0.25, 0, 0], ["B", "32e", 0.0801, 0.0801, 0.0801], ["O", "8a", 0, 0, 0], ["O", "96h", 0.0183, 0.0977, 0.1799], ["I", "8b", 0.25, 0.25, 0.25]], "relaxed_in": "r²SCAN+U (U = 2.4 eV on Ni)", "starting_structure": "a calculated one from the Materials Project"}, "values": {"largest_longitudinal_e_C_per_m2": 2.95, "largest_longitudinal_d_pC_per_N": 21.1, "largest_shear_d_pC_per_N": 36.5, "size_of_hydrostatic_d_pC_per_N": 0.0, "largest_longitudinal_g_mV_m_per_N": 69.9, "largest_thickness_coupling_k2_percent": 13.6, "largest_shear_thickness_coupling_k2_percent": 30.9, "largest_clamped_film_e31f_C_per_m2": 3.47, "largest_harvesting_figure_GPa": 48.3, "e_C_per_m2": {"e14": 2.55}, "d_pC_per_N": {"d14": 36.5}, "elastic_constants_GPa": {"C11": 348, "C12": 84.5, "C44": 70.0}}, "ground_state": {"method": "r²SCAN+U", "program": "dft", "energy_above_hull_meV_per_atom": 0, "magnetic_order": "antiferromagnetic"}, "notes_on_the_results": {"notes": ["Those differ slightly, which adds to the error of any difference between the runs, and can by itself fail a check.", "The longitudinal e is largest in size along [111], at +2.95 C/m². Of that, +0.21 comes from the electrons with the atoms held, and +2.74 from the atoms' shifts, to which the vibration at 36 cm⁻¹ (64% Ni and 35% I, by kinetic energy) gives +2.59.", "A plate's most nearly longitudinal thickness vibration has a coupling k² of up to 13.6%, with the plate's normal along [111]. Along it, the static permittivity with the cell held is 23.5, and the stiffness against stretching is 266 GPa. A shear thickness vibration's k² is up to 30.9%, with the normal along [110]. Its motion is along (x, y, z) = (0.00, 0.00, 1.00), with an e of 2.55 C/m² in size and a stiffness at zero field of 70.0 GPa. The static permittivity along that normal is 23.5.", "In a film that its substrate holds in the plane, the transverse coefficient e₃₁,f, which is the charge on its faces for a stretch in the plane, is up to 3.47 C/m² in size, with the film's normal along (x, y, z) = (0.40, 0.40, 0.82). With that normal, e₃₁,f is −3.47 C/m² for a stretch along (x, y, z) = (0.71, −0.71, 0.00), against −1.02 for one across that. Of the −3.47, −0.25 comes from the electrons with the atoms held, and −3.22 from the atoms' shifts, to which the vibration at 36 cm⁻¹ (64% Ni and 35% I, by kinetic energy) gives −3.05. The harvesting figure e₃₁,f²/ε is up to 48.3 GPa, with the normal along (x, y, z) = (0.40, 0.40, 0.82), where the film's relative permittivity is 28.2.", "In size, the largest longitudinal d is 21.1 pC/N, along [111]. The largest voltage coefficient g of a plate with electrodes on its faces, which is d over the free crystal's permittivity, both along its normal, is 69.9 mV m/N, along [111]. The largest shear coefficient of any cut is 36.5 pC/N in size, with the field along [001], and the shear in the plane normal to the field. The crystal isn't polar, so an equal pressure on all sides gives no polarisation.", "A comparison in PBEsol, with a U of 6.2 eV on Ni, on the crystal relaxed again, gave no result. A vibration at Γ is imaginary, at 21i cm⁻¹, so in PBEsol+U the crystal would distort, unless zero-point motion or heat holds it. The response to a strain is given only at a minimum. That vibration's kinetic energy is 66% Ni and 33% I. Moving the atoms along the vibration at 21i cm⁻¹ would lower the space group to R3c or Iba2, or further, depending on how its components are combined. That relaxation, and any run in PBEsol with phonons or Berry phases, count in this record's times, but not in its values.", "The remaining notes are on the crystal's structure and ground state.", "The ground state's band edges weren't searched for again with spin–orbit coupling, so its gap with that may be too wide."]}, "run_times": {"this_property": ["r²SCAN+U finite-difference Γ-point phonons with their ground state (48 atoms, 3×3×3 k-mesh, spin-polarised): 40 min on 16 vCPUs (AMD EPYC).", "r²SCAN+U single point with Berry-phase polarisation, 54 runs (48 atoms, 3×3×3 k-mesh, spin-polarised): 16 to 56 s each on 16 vCPUs, summing to 34 min.", "HSE06 single point (48 atoms, 2×2×2 k-mesh, spin-polarised): 4.3 min on 16 vCPUs (AMD EPYC).", "HSE06 DFPT permittivity and Born charges with their ground state (48 atoms, 2×2×2 k-mesh, further k-points of its own for the field's response, spin-polarised): 13 min on 32 vCPUs (AMD EPYC).", "PBEsol+U single point, 3 runs (48 atoms, spin-polarised): from 11 s (3×3×3 k-mesh) to 48 s (5×5×5 k-mesh) on 16 vCPUs (AMD EPYC), summing to 74 s.", "PBEsol+U search for the lowest filling of the orbitals (48 atoms, 2×2×2 k-mesh, spin-polarised, light settings): 2.0 min on 16 vCPUs (AMD EPYC).", "PBEsol+U single point, 2 runs (48 atoms, 3×3×3 k-mesh, spin-polarised): 6.2 to 6.6 min each on 16 vCPUs (AMD EPYC).", "PBEsol+U relaxation (48 atoms, 3×3×3 k-mesh, spin-polarised, 6 steps): 24 s on 16 vCPUs (AMD EPYC).", "PBEsol+U single point with band energies, 4 runs (48 atoms, 5×5×5 k-mesh, spin-polarised): from 49 s (bands at 15 k-points) to 1.9 min (bands at 60 k-points) on 16 vCPUs (AMD EPYC), summing to 5.5 min.", "PBEsol+U DFPT Γ-point phonons, permittivity and Born charges with their ground state (48 atoms, 4×4×4 k-mesh, further k-points of its own for the field's response, spin-polarised): 37 min on 16 vCPUs (AMD EPYC).", "Together these used 43 vCPU-hours."]}}